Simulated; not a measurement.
{"film": "amorphous Hf₂Si₂O₅N₂", "guest": "Ca", "method": "Plane-wave PAW DFT in our DFT code, at Γ, in fixed periodic cells with one added atom of the guest. Many starts were proposed by a learned potential, and r²SCAN found every structure here, with a cutoff of 330 eV, coarse grids and a held total spin. Energies are single points at those structures, with a free spin and the program's search for lower electronic states, in r²SCAN, r²SCAN+rVV10 and PBEsol at 570 eV, and in HSE06 and DD-PBE0 at 510 eV. (The cutoffs are smooth, and the program's warnings quote their upper ends, 10% higher.) Another method may prefer another site, spin or path than r²SCAN's. DD-PBE0 is PBE0 with 1/ε∞ of exact exchange, here 0.27. A full shell with a wide gap was tested for a magnetic state only in r²SCAN. There is no spin–orbit coupling, and no thermal or zero-point term. A cell's highest filled and lowest empty Kohn–Sham levels are given where they lie at the guest, shifted for its images, which can put them outside the gap.", "cells": "The film is modelled by 6 periodic cells, with no surface, which were chosen from 12 for a low energy, a wide gap and few dangling bonds. First the learned potential PET-MAD-S 1.6 quenched them from the melt at a median rate of about 70 K/ps, with springs to keep hot anions from pairing. r²SCAN, in an earlier build of our DFT code, then aged each by keeping whichever of over 100 local disturbances lowered it, and r²SCAN+rVV10 relaxed it to zero stress. This record uses 2 of them.", "check_against_measurements": "We found no measured energy of solution or charge level to check these against. Ten ions' bonds in silica, two silicate glasses and As₂Se₃ were a mean of 3.7% from those in X-ray absorption, and mostly too long, which missed our mark of 3%. The measured ions have compensating charges nearby, which these lack, and six are in a glass of another composition.", "known_errors": "Cells scatter by a median 0.14 eV, and in 10 trials another seed's first search moved the stablest energy by a mean of 0.15 eV (each about 6% of a typical one), and at worst by 0.65 eV. In cells four times as large, 9 energies at charge +1 moved by a mean of 0.02 eV (about 1%), 16 at +2 by 0.10 eV (2%), and 10 at higher charges by 0.25 eV (5%), and at worst by 0.53 eV. About a tenth of charged sites have a potential that is centred away from the guest, and can be further off. VASP's r²SCAN, at the same structures, differed from 21 energies of solution by a mean of 0.04 eV (1.5%). A search twice as hard found a site over 0.1 eV lower for 16 of 81 charges, and ended that much higher for 3. Real films have rarer and deeper sites, and other defects, than a few small cells do, and their density may differ.", "film_alone": {"atoms_in_a_cell": {"Hf": 20, "N": 20, "O": 50, "Si": 20}, "density_g_per_cm3": 6.31, "r²SCAN_permittivity_at_Γ_as_a_median_of_three_cells": {"static": 11.9, "optical": 3.76}, "gap_at_Γ_eV": {"r²SCAN": 3.48, "r²SCAN+rVV10": 3.44, "PBEsol": 3.03, "HSE06": 4.38, "DD-PBE0": 5.3}}, "definitions": "An energy of solution is that of moving one atom from its own crystal (fcc Ca, relaxed in each semilocal method on a dense mesh), or from the vacuum, to the lowest site found in a cell. Any electrons go to or from the middle of that method's gap. A real contact sets another Fermi level, and each eV higher adds the charge × 1 eV, so a negative energy needn't mean that the metal dissolves. A charge is the whole cell's, and needn't be the guest's oxidation state. Its images are corrected by Kumagai and Oba's scheme. Charges from 0 to +2 were tried. A learned potential relaxed over 100 starts in a cell, in its voids and its bonds, and at each charge r²SCAN relaxed the lowest few and some others. The guest replaces no atom, so a slow reaction with the film could end lower. A charge has values only if r²SCAN leaves no loose electron, hole or spin in the film in at least half of the cells, though the film's own bonds may take up or give a pair of electrons. A level under 0 or over the gap lies in a band. Two of the film's atoms count as bonded up to 0.33 Å over their covalent radii's sum, unless both are Si, Ge, B or P and they share two or more N, O or C neighbours. A bond is listed as broken or made only if their distance also changes by over 0.5 Å, and a metal's contacts with metals, Si or Ge aren't listed.", "stablest_charge_at_mid-gap": {"r²SCAN": "+2", "r²SCAN+rVV10": "+2", "PBEsol": "+2", "HSE06": "+2", "DD-PBE0": "+2"}, "its_mean_energy_of_solution_eV": {"from_its_crystal": {"r²SCAN": -3.17, "r²SCAN+rVV10": -3.45, "PBEsol": -3.16}, "from_the_free_atom": {"r²SCAN": -5.27, "r²SCAN+rVV10": -5.68, "PBEsol": -5.26, "HSE06": -4.97, "DD-PBE0": -5.05}}, "mean_charge_levels_over_the_valence_edge_eV": {"r²SCAN": {"+2/0": 2.49}, "r²SCAN+rVV10": {"+2/0": 2.48}, "PBEsol": {"+2/0": 2.24}, "HSE06": {"+2/0": 3.11}, "DD-PBE0": {"+2/0": 3.59}}, "methods_agree_on": {"the_stablest_charge": true, "the_sign_from_its_crystal": true, "the_sign_from_the_free_atom": true}, "by_charge": {"0": {"mean_from_its_crystal_eV": {"r²SCAN": -1.66, "r²SCAN+rVV10": -1.93, "PBEsol": -1.7}, "mean_from_the_free_atom_eV": {"r²SCAN": -3.77, "r²SCAN+rVV10": -4.16, "PBEsol": -3.8, "HSE06": -3.14, "DD-PBE0": -3.17}, "r²SCAN_lowest_sites": {"cell 1": {"from_its_crystal_eV": -2.03, "film's_bonds_changed": {"broken": {"Hf–O": 3, "Hf–N": 2, "Si–O": 1}, "made": {"Hf–N": 2, "Hf–O": 6}}, "neighbours_Å": "O 2.13, O 2.39, O 2.43, O 2.56, N 2.62, N 2.69, N 2.71", "guest's_Bader_charge_e": 1.59, "cell's_moment_μB": 0, "atoms_within_3.6_Å_of_the_guest_xyz": "O -0.59 1.97 -0.57; O 2.20 0.42 -0.85; O 1.20 -2.11 -0.02; O -0.55 -1.76 1.78; N -1.94 -1.70 -0.48; N -1.11 0.04 -2.45; N 1.80 0.14 2.02; Si -1.72 -1.53 -2.19; Hf -0.52 -3.13 -0.20; Hf 1.47 -1.93 2.17; Si -1.22 3.10 0.38; O -3.31 0.54 -0.51; Si -3.28 -0.92 0.26; Hf 2.77 -1.52 -1.32; O -0.55 0.78 3.34; Si 1.05 1.10 3.18"}, "cell 2": {"from_its_crystal_eV": -1.29, "film's_bonds_changed": "none", "neighbours_Å": "O 2.42, O 2.47, N 2.54, O 2.67, N 2.67, O 2.70, N 2.84", "guest's_Bader_charge_e": 1.62, "cell's_moment_μB": 0.0, "atoms_within_3.6_Å_of_the_guest_xyz": "O -0.71 2.25 -0.51; O 2.46 0.20 0.00; N 1.13 1.58 1.63; O 1.22 -0.58 -2.30; N -1.53 -1.27 1.79; O -1.78 1.43 1.44; N 1.44 -1.75 1.72; Si -0.07 -1.52 2.65; Si 2.49 1.71 0.65; Si 2.74 -1.25 0.75; Hf -0.47 2.97 1.56; O 0.45 1.89 -2.81; Hf -2.79 2.00 -0.41; N 2.61 -2.26 -0.65"}}}, "+2": {"mean_from_its_crystal_eV": {"r²SCAN": -3.17, "r²SCAN+rVV10": -3.45, "PBEsol": -3.16}, "mean_from_the_free_atom_eV": {"r²SCAN": -5.27, "r²SCAN+rVV10": -5.68, "PBEsol": -5.26, "HSE06": -4.97, "DD-PBE0": -5.05}, "r²SCAN_lowest_sites": {"cell 1": {"from_its_crystal_eV": -3.33, "charge_correction_in_that_eV": 0.57, "film's_bonds_changed": {"broken": {"Hf–O": 7, "Hf–N": 2}, "made": {"Hf–O": 6, "Hf–N": 4}}, "neighbours_Å": "O 2.21, O 2.29, O 2.35, N 2.45, O 2.49, O 2.96", "guest's_Bader_charge_e": 1.62, "cell's_moment_μB": 0, "atoms_within_3.6_Å_of_the_guest_xyz": "O -1.88 0.33 -1.11; O 0.69 -0.09 2.18; O -0.23 -1.86 -1.43; N 2.15 0.09 -1.18; O -1.57 -1.47 1.27; O -0.15 1.99 -2.19; Si 1.97 0.92 2.26; Si -1.72 1.56 -2.13; O 1.73 2.29 1.39; Hf -0.94 -1.05 3.14; Si 3.46 0.44 -0.20; Hf -2.12 -1.36 -2.43; Hf 1.85 1.38 -2.73; Hf 0.23 -3.53 -0.50"}, "cell 2": {"from_its_crystal_eV": -3.01, "charge_correction_in_that_eV": 0.77, "film's_bonds_changed": "none", "neighbours_Å": "O 2.44, O 2.46, N 2.55, O 2.59, N 2.75, O 2.85, N 2.85", "guest's_Bader_charge_e": 1.64, "cell's_moment_μB": 0, "atoms_within_3.6_Å_of_the_guest_xyz": "O -0.75 2.27 -0.45; O 2.45 0.22 0.06; N 1.07 1.59 1.67; O 1.16 -0.53 -2.26; N -1.59 -1.24 1.86; O -1.86 1.51 1.54; N 1.41 -1.70 1.80; Si 2.44 1.74 0.72; Si 2.71 -1.23 0.82; Si -0.13 -1.48 2.70; O 0.34 1.93 -2.75; N 2.55 -2.22 -0.59; Hf -0.51 3.01 1.59; Hf -2.83 1.98 -0.33"}}}}, "charges_with_no_value": {"+1": "In r²SCAN an electron lies in the film, away from the guest, in most or all of the cells."}, "doubts": ["Some of these results are doubtful; see the notes after them."], "notes_on_the_results": {"doubts": ["At charge 0 in cell 2, in r²SCAN, r²SCAN+rVV10, PBEsol, HSE06 and DD-PBE0, an electron lies in the film, away from the guest."]}, "run_times": ["the guest's starting places, by geometry alone, 2 runs: 8 to 9 s each on 4 vCPUs (AMD EPYC 9755).", "relaxations with a learned potential, and not DFT, 12 runs (111 atoms): 4 to 32 s each on one shared H100.", "relaxations at each charge, in r²SCAN at the searches' cutoff, in our DFT code, 2 runs (111 atoms): 43 to 66 s each on one H100.", "single points in r²SCAN, then r²SCAN+rVV10, then PBEsol, with the search for lower states, in our DFT code, 6 runs (110 to 111 atoms): 100 to 1,430 s each on 8 vCPUs (AMD EPYC, AMD EPYC 9755).", "single points in HSE06, then DD-PBE0, with the search for lower states, in our DFT code, 2 runs (110 atoms): 17 to 23 s each on one H200.", "relaxations at each charge, in r²SCAN at the searches' cutoff, in our DFT code (111 atoms): 298 s on 4 vCPUs (AMD EPYC 9755).", "single points in HSE06, then DD-PBE0, with the search for lower states, in our DFT code, 4 runs (111 atoms): 17 to 47 s each on one H100.", "relaxations of the film with the guest taken out, in r²SCAN at the searches' cutoff, in our DFT code, 2 runs (110 atoms): 198 to 348 s each on 4 vCPUs (AMD EPYC 9755).", "single points in r²SCAN, with the search for lower states, in our DFT code (110 atoms): 126 s on 8 vCPUs (AMD EPYC 9755).", "the free atom in r²SCAN, in our DFT code (1 atoms): 54 s on 8 vCPUs (AMD EPYC).", "the free atom in r²SCAN+rVV10, in our DFT code (1 atoms): 56 s on 8 vCPUs (AMD EPYC).", "the free atom in PBEsol, in our DFT code (1 atoms): 7 s on 8 vCPUs (AMD EPYC).", "the free atom in HSE06, in our DFT code (1 atoms): 33 s on 8 vCPUs (AMD EPYC).", "the free atom in DD-PBE0, in our DFT code (1 atoms): 41 s on 8 vCPUs (AMD EPYC).", "the guest's own crystal, relaxed in r²SCAN, in our DFT code (1 atoms): 35 s on 8 vCPUs (AMD EPYC).", "the guest's own crystal, relaxed in r²SCAN+rVV10, in our DFT code (1 atoms): 47 s on 8 vCPUs (AMD EPYC).", "the guest's own crystal, relaxed in PBEsol, in our DFT code (1 atoms): 14 s on 8 vCPUs (AMD EPYC)."]}